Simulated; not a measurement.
{"formula": "SrSO4", "space_group": "Pnma", "property": "the cohesive energy", "method": {"name": "diffusion Monte Carlo on cohesion, starting from the crystal as relaxed in r²SCAN", "program": "QMCPACK 4.4.0; Quantum ESPRESSO 7.5", "as_run": ["QMCPACK calculated the energy by diffusion Monte Carlo, with the nodes of LDA's orbitals, for the structure that r²SCAN relaxed, and moved no atom."], "by_quantity": ["cohesive energy: diffusion Monte Carlo"], "in_general": "Fixed-node diffusion Monte Carlo on LDA's orbitals with ccECP pseudopotentials, extrapolated from two supercells and two time steps, without vibrations or spin–orbit coupling. In our tests this set-up missed twelve simple crystals' measurements without zero-point energy (Goldzak et al., 2022) by 0.05 eV per atom on average and 0.12 at most. r²SCAN's average was 0.06. This set-up missed some compounds of Ti or later groups' metals by up to 0.8. Quantum ESPRESSO gives the crystal's orbitals and size corrections, and QMCPACK its energy. The free atoms are QMCPACK's on PySCF's orbitals, or PySCF's alone for H, Li, Be, Na and Mg. Our own scripts extrapolate the energies.", "caveats": ["The error is that of the walks' statistics and of the extrapolation from two supercells to an endless crystal, with an allowance for the fixed nodes and the pseudopotentials. That allowance, 0.06 eV per atom, mostly cancels between two forms of one formula. But a run scatters by about 0.02, or about its statistical error where that is larger, and such scatter doesn't cancel."]}, "notes": ["QMCPACK calculated the energy by diffusion Monte Carlo, with the nodes of LDA's orbitals, for the structure that r²SCAN relaxed, and moved no atom.", "The error is that of the walks' statistics and of the extrapolation from two supercells to an endless crystal, with an allowance for the fixed nodes and the pseudopotentials. That allowance, 0.06 eV per atom, mostly cancels between two forms of one formula. But a run scatters by about 0.02, or about its statistical error where that is larger, and such scatter doesn't cancel. The statistical error is a chosen aim, which longer walks would lower."], "values": {"cohesive_energy_by_diffusion_Monte_Carlo_in_eV_per_atom": 5.01, "correction_by_diffusion_Monte_Carlo_to_the_cohesive_energy_in_eV_per_atom": -0.1}, "structure": {"cell": {"a": 8.361, "b": 5.353, "c": 6.884}, "sites": [["Sr", "4c", 0.1838, 0.25, 0.1572], ["S", "4c", 0.0629, 0.25, 0.6842], ["O", "4c", 0.1952, 0.25, 0.5421], ["O", "4c", 0.4057, 0.25, 0.9095], ["O", "8d", 0.0781, 0.0249, 0.8104]], "relaxed_in": "r²SCAN", "starting_structure": "a measured one from the Crystallography Open Database"}, "notes_on_the_results": {"notes": ["Cohesive energy by diffusion Monte Carlo: 5.01 ± 0.08 eV per atom, from free atoms with the same pseudopotentials, without zero-point motion.", "r²SCAN itself gives 5.11 eV per atom, so the correction by diffusion Monte Carlo is −0.10 ± 0.08.", "The walks were in supercells of 24 and 72 atoms at a time step of 0.025 Ha⁻¹, and in the smaller at 0.05 too. Their cohesive energies were first corrected in LDA, by +0.061 and +0.001 eV per atom for their k-points, and by −0.307 and −0.102 for their size, after Kwee, Zhang and Krakauer (2008). The extrapolation to an endless crystal then changes the larger's by +0.032, and that to no time step by −0.087. The walks' statistics alone give an error of 0.020."], "on_the_method": {"uncertainty_of_the_calculation": {"cohesive energy": "0.08 eV per atom"}}}, "run_times": {"this_calculation": ["Quantum ESPRESSO, LDA ground states without and with the KZK finite-size correction (24 atoms, 4×4×4 k-mesh, 420 Ry cutoff): 16 min on 32 vCPUs (Intel Xeon)."]}}